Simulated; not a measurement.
{"formula": "SrB4O7", "space_group": "Pmn2_1", "property": "refractive index and optical absorption", "method": {"name": "r²SCAN by independent particles, moved to HSE06's gap, without excitons, local fields, phonons or spin–orbit coupling", "program": "dft", "known_error": "In our tests on 54 crystals with direct gaps over 1.2 eV, it missed the refractive index measured below the gap by 3% on average, while Abbe numbers were about a quarter too high, and absorption near the edge was often only half the measured."}, "notes": ["The onsets share the error of HSE06's gap. In our tests on 19 crystals other than halides to which it gave over 6 eV, HSE06 missed the measured gap, mostly an edge of absorption, by 0.65 eV on average, and was usually too narrow.", "The remaining notes are on the crystal's structure and ground state.", "The gap in r²SCAN is typically 20 to 30% too narrow, by our tests."], "values": {"refractive_index_at_long_wavelengths": 1.7, "electronic_permittivity": 2.91, "refractive_index_at_589_nm": 1.71, "refractive_index_at_589_nm_by_polarisation": {"along a": 1.72, "along b": 1.71, "along c": 1.72}, "birefringence_at_long_wavelengths": 0.003, "birefringence_at_589_nm": 0.003, "abbe_number": 100, "onset_of_direct_absorption_at_1_per_μm_eV": 9.63, "onset_above_band_gap_eV": 0.41, "onset_of_direct_absorption_at_10_per_μm_eV": 9.79, "direct_absorption_at_589_nm_per_μm": 0, "efficiency_of_an_ideal_solar_cell_0.5_μm_thick_by_direct_absorption_percent": 0.0}, "measured": ["Measured: refractive index 1.734 (at 589 nm, least principal value).", "Measured: refractive index 1.7377 (at 589 nm, greatest principal value).", "Measured: refractive index 1.7353 (at 589 nm, middle principal value)."], "structure": {"cell": {"a": 10.719, "b": 4.429, "c": 4.238}, "sites": [["Sr", "2a", 0, 0.2115, 0], ["B", "4b", 0.1217, 0.674, 0.4704], ["B", "4b", 0.249, 0.8218, 0.9952], ["O", "2a", 0, 0.7723, 0.5761], ["O", "4b", 0.1355, 0.7264, 0.1342], ["O", "4b", 0.1414, 0.357, 0.5418], ["O", "4b", 0.2223, 0.868, 0.6381]], "relaxed_in": "r²SCAN", "starting_structure": "a measured one from the Crystallography Open Database"}, "ground_state": {"method": "r²SCAN", "program": "dft", "energy_above_hull_meV_per_atom": 0, "magnetic_order": "none"}, "notes_on_the_results": {"notes": ["Every transition is moved up by 1.21 eV, which makes the least direct gap 9.59 eV, as in HSE06. The band gap in HSE06 is 9.22 eV, and without phonons nothing is absorbed between the two.", "The transition across r²SCAN's least direct gap, at Γ, is weak: its Kane energy 2|p|²/m is 0.17 eV, as a mean over polarisations (0.00 along a, 0.32 along b and 0.20 along c). That is summed over the 2 transitions within about 0.03 eV of the lowest. The first transition at that point whose mean Kane energy is 1 eV or more lies 0.38 eV higher.", "The polarisations' onsets lie close together: their spread, from where one reaches 1 per μm to where all do, is 0.08 eV.", "Up to 17 eV, the mean ε₂, smoothed, has peaks of 3.3 at 11.9 eV, 3.2 at 13.6 eV and 3.9 at 15.6 eV."]}, "run_times": {"this_property": ["HSE06 single point with band energies (24 atoms, 36 k-points, bands at 3 k-points): 45 s on 16 vCPUs (AMD EPYC).", "r²SCAN single point with independent-particle optics, 2 runs (24 atoms, 80 k-points): 17 s (1 k-point for the optics, 55 empty bands) and 2.9 min (73 empty bands) on 4 vCPUs (AMD EPYC).", "Together these used 25 vCPU-minutes."]}}